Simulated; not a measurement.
{"formula": "PbBiO2Cl", "space_group": "Cmcm", "property": "relaxed structure and ground state", "method": {"name": "PBE+D3", "program": "dft", "in_general": "The crystal is relaxed with density functional theory in a plane-wave PAW code, using PBE+D3, with spin. That is PBE, a GGA functional, with the D3(BJ) correction for dispersion forces. DFT starts from a learned potential's guess (PET-MAD or PET-OMat) where that lies near the starting structure, and from the starting structure too where the guess goes far. A few collinear magnetic orders are tried wherever a moment survives, and the relaxation keeps the starting symmetry unless such an order lowers it. All this is at 0 K, for perfectly ordered crystals, without zero-point energy, spin–orbit coupling or a Hubbard U.", "caveats": ["Spin–orbit coupling, which is left out, may narrow this gap. In our tests on 266 insulators with bismuth, pooled over methods from PBE and r²SCAN to hybrids and G₀W₀, it took 0.45 eV off the gap in the median, and up to 1.7."]}, "structure": {"cell": {"a": 5.658, "b": 12.348, "c": 5.608}, "sites": [["Pb", "4c", 0, 0.1088, 0.25], ["Bi", "4c", 0, 0.4097, 0.25], ["O", "8e", 0.2619, 0, 0], ["Cl", "4c", 0, 0.7545, 0.25]], "relaxed_in": "PBE+D3", "starting_structure": "a measured one from the Crystallography Open Database", "before_relaxation": {"space_group": "Cmcm", "cell": {"a": 5.627, "b": 12.425, "c": 5.575}, "sites": [["Pb", "4c", 0, 0.115, 0.25], ["Bi", "4c", 0, 0.41, 0.25], ["O", "8e", 0.25, 0, 0], ["Cl", "4c", 0, 0.75, 0.25]]}}, "values": {"volume_Å3_per_atom": 19.59, "density_g_per_cm3": 8.2, "formation_energy_eV_per_atom": -1.358, "band_gap_eV": 2.03, "least_direct_gap_eV": 2.05, "magnetic_order": "none"}, "measured": ["Measured at an unlisted temperature: a = 5.627 Å, b = 12.425 Å and c = 5.575 Å (Arkiv for Mineralogi och Geologi 2, 565, 1960; COD 9012425). The relaxed volume is 0.5% larger. In the measured cell, the relaxed fractional coordinates put every atom within 0.08 Å of its measured place."], "notes_on_the_results": {"notes": ["Relaxed PbBiO₂Cl: space group Cmcm, 10 atoms in the primitive cell, 19.59 Å³ per atom, 8.20 g/cm³", "Neighbours: Pb has 4 O at 2.44 Å and 4 Cl (2 at 3.27 and 2 at 3.35 Å). Bi has 4 O at 2.24 Å [BiO₄, all to one side, with angles of 74, 77 and 120°]. O has 2 Bi at 2.24 Å and 2 Pb at 2.44 Å. Cl has 4 Pb (2 at 3.27 and 2 at 3.35 Å). The shortest Bi–Bi distance is 3.58 Å, Pb–Bi 3.72 Å and Pb–Pb 3.88 Å.", "Formation energy: −1.358 eV per atom, from fcc Pb (space group Fm-3m), rhombohedral Bi (space group R-3m), O₂ molecules and Cl₂ molecules.", "Magnetism: no moments survive from a start with parallel spins.", "Band gap (PBE+D3): 2.03 eV, indirect, from a point near k = (0.12, 0, 0.16) to Γ. At their nearest, the two edges' k-points lie 0.23 Å⁻¹ apart. The least direct gap is 2.05 eV, at Γ. Spin–orbit coupling, which is left out, may narrow this gap. In our tests on 266 insulators with bismuth, pooled over methods from PBE and r²SCAN to hybrids and G₀W₀, it took 0.45 eV off the gap in the median, and up to 1.7. Here k is in the reciprocal axes of the conventional cell."]}, "run_times": {"this_calculation": ["PBE+D3 single point (10 atoms, 48 k-points, spin-polarised): 5 s on 4 vCPUs (AMD EPYC).", "PBE+D3 relaxation, 2 runs (10 atoms): 6 s (48 k-points, 6 steps) and 6 s (200 k-points, 2 steps) on 4 vCPUs (AMD EPYC).", "PBE+D3 single point with band energies, 3 runs (10 atoms, 48 k-points): from 5 s (bands at 35 k-points) to 6 s (bands at 59 k-points) on 4 vCPUs (AMD EPYC), summing to 16 s.", "s-dftd3, D3 dispersion energies at several volumes (10 atoms): 1 s on 4 vCPUs (AMD EPYC).", "Together these used 2.3 vCPU-minutes."]}}